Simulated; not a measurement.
{"material": "amorphous Zn₄₅In₃₉W₁₆ oxide", "nominal_atomic_percent": {"In": 15.51, "O": 60.24, "W": 6.36, "Zn": 17.89}, "how_its_cells_were_made": "The learned potential PET-MAD-S 1.6 cooled 6 melts of about 100 atoms (starting temperature 2900 to 3400 K) at 63 to 220 K/ps, with its pressure corrected to DFT's, to 45% of their starting temperature, and then to 300 K in a few ps. VASP, in r²SCAN+rVV10 without spin, then relaxed each glass's atoms and volume at 0 K. Springs kept the hot anions from pairing. So fast a quench leaves more disorder than a real glass has, and the composition may really crystallise or unmix.", "cell": "Number 1 of 6. One cell's values scatter about the glass's.", "atoms_in_the_cell": {"In": 16, "O": 60, "W": 6, "Zn": 18}, "structure": {"method": "A learned potential's quench, last relaxed in r²SCAN+rVV10 by our DFT code.", "cubic_cell_side_angstrom": 10.852, "positions_angstrom": {"In": [[4.34, 3.01, 7.79], [10.72, 9.27, 6.08], [1.96, 6.55, 6.65], [6.15, 6.93, 1.6], [5.72, 1.74, 5.16], [1.96, 1.0, 5.76], [2.87, 5.86, 1.9], [0.52, 8.23, 1.69], [3.75, 6.28, 9.59], [4.26, 10.03, 6.48], [6.36, 4.14, 10.77], [0.59, 5.77, 9.99], [7.43, 4.41, 4.17], [6.42, 5.3, 7.22], [2.22, 3.96, 4.56], [6.95, 1.27, 8.59]], "O": [[2.54, 10.68, 7.38], [0.46, 4.04, 3.08], [8.46, 5.42, 6.74], [1.3, 10.06, 4.82], [3.27, 5.81, 5.14], [2.36, 4.95, 0.08], [6.2, 3.2, 8.87], [1.77, 2.01, 1.17], [6.1, 6.48, 5.34], [0.3, 1.88, 6.8], [8.96, 2.92, 4.91], [9.82, 6.64, 8.92], [8.32, 9.43, 8.89], [6.1, 10.56, 9.82], [7.29, 8.04, 10.85], [6.13, 3.76, 5.76], [0.15, 7.26, 6.07], [8.06, 0.65, 6.96], [4.92, 8.96, 4.55], [2.75, 2.56, 9.08], [6.97, 7.14, 8.33], [3.6, 7.93, 6.34], [8.69, 8.49, 5.87], [6.09, 9.41, 7.37], [3.4, 4.04, 2.83], [6.65, 4.94, 2.22], [4.49, 5.16, 7.97], [3.2, 10.38, 10.26], [3.92, 0.66, 4.83], [10.17, 3.17, 0.85], [7.19, 8.2, 2.83], [7.19, 0.01, 1.69], [10.32, 6.52, 0.82], [10.07, 9.35, 0.19], [4.98, 5.73, 0.3], [6.6, 2.54, 3.37], [1.54, 1.89, 3.8], [10.78, 9.65, 8.13], [6.87, 0.1, 4.47], [2.86, 2.92, 6.3], [4.95, 8.71, 1.25], [0.09, 3.98, 9.03], [4.27, 0.09, 1.92], [0.9, 4.69, 6.07], [9.04, 5.81, 3.96], [8.13, 4.87, 10.17], [9.75, 0.27, 5.28], [9.96, 1.17, 2.6], [5.03, 2.64, 0.63], [1.27, 6.69, 2.91], [4.76, 8.16, 9.46], [0.34, 0.78, 9.74], [2.5, 7.8, 0.59], [9.81, 8.96, 2.89], [4.42, 6.81, 3.03], [1.92, 9.89, 2.04], [8.72, 0.98, 9.8], [1.97, 6.61, 8.69], [8.88, 2.81, 7.74], [5.28, 1.18, 7.17]], "W": [[6.4, 8.77, 9.12], [9.39, 1.84, 6.27], [0.34, 2.48, 2.13], [3.36, 9.46, 0.9], [9.85, 10.3, 9.52], [4.55, 7.17, 4.82]], "Zn": [[7.96, 1.11, 3.08], [5.17, 3.51, 2.46], [8.67, 6.72, 10.48], [5.71, 0.75, 0.68], [10.42, 5.7, 2.59], [1.32, 3.43, 7.64], [5.94, 9.84, 3.05], [8.84, 7.33, 7.43], [10.76, 10.54, 3.57], [2.16, 0.66, 9.04], [8.6, 7.77, 4.05], [8.29, 9.27, 1.45], [2.91, 0.68, 3.11], [3.07, 3.07, 0.09], [10.1, 2.45, 9.85], [7.46, 9.92, 5.97], [9.11, 4.68, 8.47], [10.09, 5.54, 5.62]]}}, "density": {"method": "The volume that VASP's r²SCAN+rVV10 gave after the learned potential's quench.", "known_error": "It was 4% from the measured density (root mean square) in 45 oxide glasses and dense films.", "g_per_cm3": 6.6}, "thermal_conductivity": {"method": "Calculated by the harmonic theory of Allen and Feldman, in r²SCAN+rVV10 without spin, by our plane-wave PAW DFT code. That relaxed the cell's atoms again at its volume, to 0.003 eV/Å, and found its force constants by perturbation theory, at 500 eV and Γ. They were interpolated to 4×4×4 wavevectors, with the long-ranged forces of the Born charges. A mode's diffusivity sums its couplings to the others by the heat flux, and we gave that sum's delta function a Gaussian's standard deviation of 0.95 meV, which is four spacings of the lower half of the modes. The modes have Bose–Einstein statistics, and the structure is frozen at every temperature. Anharmonicity, the long free paths of sound waves, any electrons' heat and a film's interfaces are left out.", "known_error": "It usually reads low, and it failed its check on films. For about 55 bulk oxide glasses at room temperature, it gave a median 0.8 of the measured value, and 0.65 to 1.1 for eight in ten. About a quarter of those were measured as diffusivities, which we multiplied by our own heat capacities. For 19 oxide and nitride films the median was 0.8 too, but that range was 0.5 to 1.6, and it predicted the changes between one laboratory's films no better than assuming none. In–Zn and In–Ga–Zn oxides read 0.45 to 0.75, and no oxide of Hf or Zr could be checked. Other temperatures are nearly unchecked, and the cold values can be much lower still, as Si₃N₄'s was at 100 K.", "at_300_k_w_per_m_k": 0.708, "along_x_y_and_z_at_300_k_w_per_m_k": [0.693, 0.73, 0.702], "by_temperature_w_per_m_k": {"100 K": 0.417, "150 K": 0.535, "200 K": 0.615, "250 K": 0.67, "300 K": 0.708, "400 K": 0.755, "500 K": 0.781, "600 K": 0.796}}, "dielectric_response": {"method": "Perturbation theory in r²SCAN+rVV10 by our DFT code, on a shifted 2×2×2 mesh, with the ions' part from the harmonic modes at Γ. One soft mode can dominate that part in a cell.", "known_error": "These weren't themselves checked against measurements. In 356 oxide cells both constants were a median 2% above those of a method in VASP, whose static constant erred by about 25% against measured oxides. That one was 1.6 to 1.8 times too high for five of nine films with much La or Zr, and only 0.4 to 0.6 of the four highest measured constants, those of Nb₂O₅, SrTa₂O₆, LaLuO₃ and a bismuth borate.", "electronic_dielectric_constant": 4.39, "static_dielectric_constant": 17.2, "mean_born_charges_e": {"In": 3.33, "O": -2.13, "W": 5.67, "Zn": 2.24}}, "notes_on_the_results": {"remarks": ["2 of the 6 melts showed Bragg peaks at first, and ended amorphous only when cooled again, faster."]}, "run_times": ["r²SCAN+rVV10 relaxation, perturbation theory with a field and Allen–Feldman sums in our DFT code (100 atoms): 598 s on 16 vCPUs (AMD EPYC)."]}